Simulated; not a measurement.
{"formula": "AlF3", "space_group": "Cmcm", "property": "point defect", "of": {"defect": "Ga on Al's site", "site": ["Al", "8d", 0.25, 0.25, 0]}, "method": {"name": "r²SCAN supercell at one k-point, searched from several starting structures in PBEsol, corrected for its size, and set against HSE06's band edges", "program": "VASP 6.6.1, with our DFT code for the band edges and the permittivity, and pydefect 0.10.1 for the correction", "known_error": "This sort of defect wasn't checked systematically, but donors' levels deeper than 0.1 eV were 0.4 eV from measured ones on average, and anion vacancies' 0.6 eV; formation energies were 0.5 eV off for Schottky and Frenkel pairs, nearly all in halides, and a like calculation of neutral oxygen vacancies was 0.8 eV off."}, "notes": ["An electron that might trap itself beside it wasn't sought. Only the nearest neighbours are listed, so longer bonds may be left out.", "The remaining notes are on the crystal's structure and ground state.", "A real form can lie above another if it is made at high pressure or temperature. DFT can also misrank two forms, as r²SCAN puts rutile above anatase, and hcp Co above bcc.", "The gap of a halide in r²SCAN is typically 25 to 35% too narrow, by our tests."], "caution": "Some of these results are doubtful; see the notes after them.", "values": {"stable_charges": null, "transition_levels": null, "formation_energy_with_fermi_level_at_valence_band_top_eV": null, "formation_energy_with_fermi_level_in_mid_gap_eV": null}, "structure": {"cell": {"a": 6.927, "b": 11.936, "c": 7.083}, "sites": [["Al", "4a", 0, 0, 0], ["Al", "8d", 0.25, 0.25, 0], ["F", "4c", 0, 0.0274, 0.25], ["F", "8f", 0, 0.2861, 0.0355], ["F", "8g", 0.2223, 0.7269, 0.25], ["F", "16h", 0.1841, 0.1051, 0.5313]], "relaxed_in": "r²SCAN", "starting_structure": "a measured one from the Crystallography Open Database"}, "ground_state": {"method": "r²SCAN", "program": "our DFT code", "energy_above_hull_meV_per_atom": 8, "magnetic_order": "none"}, "notes_on_the_results": {"notes": ["Charges from +2 to −2 were calculated, in a supercell of 72 atoms whose images lie 9.9 Å apart. There, at one mean-value k-point, away from Γ, VASP relaxed 16 defect structures with PBEsol, and then, with r²SCAN, the best at each charge that the defect held. A relaxation stops, often at its first step in the second functional, once it is predicted to gain under 4 meV more in the first or 8 meV in the second, and that gain is counted. One that runs out of steps may have up to 50 meV left. The size correction (after Kumagai and Oba) uses a static permittivity of 4.1 to 4.3 by axis. Of two sites it is on the one that is lowest at a charge of 0, by 0.00 eV in PBEsol. Its other charges were started only there, and on another site its levels may differ.", "The band edges are HSE06's, by our DFT code, 10.3 eV apart. Aligned by the mean electrostatic potential, HSE06's valence-band top lies 1.17 eV below r²SCAN's, and its conduction-band bottom 0.16 eV above r²SCAN's, whose gap is 8.92 eV with the supercell's settings. Unless it is said below, a deep level stays put while those edges move, so its depth changes by that edge's shift.", "The defect's levels aren't settled, since at a charge of +2 a run didn't finish or didn't settle.", "The study goes on without counting those runs of the defect, so none of the numbers below is settled. That leaves no calculated state at a charge of +2, though one there may be stable. It may lie far lower, so any formation energy below may be far too high, and any charge beyond those that were calculated is a guess. As the Fermi level rises through the gap, the defect's charge goes from +1 to 0, then −2. (+1/0) lies 1.59 eV above the valence-band top and 8.66 eV below the conduction-band bottom: its hole traps itself on a single F (one with 1 Al and 1 Ga neighbours). That comes from the closed shell's own orbital, counted from the band edge, which avoids the self-interaction that spreads such a carrier. This level moves with that edge, so HSE06's shift is no part of its depth. This study doesn't try the perfect crystal, which may trap a hole as deeply by itself. (0/−2) lies 9.25 eV above the valence-band top and 1.01 eV below the conduction-band bottom. It takes more than one electron at once (negative U), and there the charge −1 lies 0.38 eV higher.", "At a charge of 0, it has 6 F at 1.88 Å, where Al had 6 F at 1.80 Å. At a charge of −2, it has 5 F at 2.04 to 2.17 Å and 1 Al at 2.48 Å, where Al had 6 F at 1.80 Å (of which 1 F is now 2.75 Å away), and lies 0.4 Å off the site, and one F atom has moved 1.7 Å away from the defect's site. At a charge of +1 the defect has the trapped hole. 91% of its orbital is on one F. The F's bond to Al, of 1.79 Å, lengthens by 0.26 Å, and its bond to Ga, of 1.88 Å, lengthens by 0.36 Å. The angle between those two bonds closes from 144° to 134°.", "Formation energy, not settled: 0.30 eV with the Fermi level in mid-gap (−1.29 eV at the valence-band top and −1.71 eV at the conduction-band bottom), under the conditions of growth that favour the defect most, with chemical potentials, counted from the elements at 0 K, of 0.00 eV for Ga and −3.84 eV for Al, in equilibrium with solid GaF₃ from the Materials Project. Where the energy is below zero, the defect would form until it had moved the Fermi level.", "At a charge of +1 the defect can capture an electron from the conduction-band bottom, which frees 8.66 eV. Its luminescence isn't settled, since its levels aren't, so these numbers are only for information. The atoms then move, by 3.3 amu^½ Å in mass-weighted distance, and give 2.44 eV to phonons, so the emission peaks at 6.22 eV. Of that relaxation, 0.61 eV is the correction for the cell's size, mostly for the ions' polarisation beyond it. The motion and its forces are only those within the cell. By the forces that set off that motion, the phonons' mean energy is 52 meV, and so the Huang–Rhys factor is 47. That makes the band 0.84 eV wide at half its height in the cold, and 0.96 eV at 300 K. The two states' parabolas cross 4.0 eV up, which is the classical barrier to capture without light. Any error in HSE06's gap passes into these energies.", "At a charge of +2 at least one starting structure didn't settle, or rearranged the whole cell, and is left out.", "The remaining notes are on the crystal's structure and ground state.", "The crystal lies 8 meV per atom above another structure of this formula, a measured one (COD 1000467) in space group R-3c."]}, "run_times": {"this_property": ["Our DFT code, r²SCAN single point (24 atoms, 36 k-points): 9 s on 4 vCPUs (AMD EPYC).", "Our DFT code, HSE06 single point with band energies (24 atoms, 3×3×3 k-mesh, bands at 1 k-point): 30 s on 16 vCPUs (AMD EPYC).", "Our DFT code, r²SCAN single point with band energies (24 atoms, 84 k-points, bands at 4 k-points): 16 s on 4 vCPUs (AMD EPYC).", "Our DFT code, r²SCAN DFPT Γ-point phonons, permittivity and Born charges with their ground state (24 atoms, 36 k-points, further k-points of its own for the field's response): 34 s on 16 vCPUs (AMD EPYC).", "pydefect, finite-size charge corrections, 17 runs: 2 to 6 s each on 4 vCPUs, summing to 55 s.", "Its runs, timed or not, include those on the perfect crystal, and any on an element, but not those behind its hull of competing phases."]}}